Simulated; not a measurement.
{"formula": "C6H4BCl3N2Se", "space_group": "C2/m", "property": "band gap under pressure", "method": {"name": "r²SCAN+rVV10, from cells of slightly less and more volume with the shape and atoms relaxed, at 0 K", "program": "dft", "known_error": "In our tests of r²SCAN on nine mostly stiff crystals without moments, the gap's dE/d ln V was on average 1.0 eV from the measured one and its dE/dP 7 meV per GPa, though a soft crystal's error per GPa can be many times that."}, "caution": "Some of these results are doubtful; see the notes after them.", "values": {"gap_slope_with_pressure_meV_per_GPa": null, "gap_slope_with_log_volume_eV": null, "least_direct_gap_slope_with_log_volume_eV": null, "hydrostatic_bulk_modulus_GPa": null}, "structure": {"cell": {"a": 15.213, "b": 7.127, "c": 9.992, "beta": 118.51}, "sites": [["C", "4i", 0.129, 0, 0.4302], ["C", "4i", 0.1479, 0, 0.3044], ["C", "4i", 0.2087, 0, 0.5738], ["C", "4i", 0.2498, 0, 0.3311], ["C", "4i", 0.3086, 0, 0.5985], ["C", "4i", 0.3304, 0, 0.4803], ["H", "4i", 0.0529, 0, 0.411], ["H", "4i", 0.1951, 0, 0.6707], ["H", "4i", 0.3698, 0, 0.7143], ["H", "4i", 0.4068, 0, 0.5007], ["B", "4i", 0.351, 0, 0.1831], ["N", "4i", 0.0769, 0, 0.1585], ["N", "4i", 0.2556, 0, 0.201], ["Se", "4i", 0.1306, 0, 0.0366], ["Cl", "4i", 0.3098, 0, 0.9751], ["Cl", "8j", 0.0741, 0.2878, 0.7262]], "relaxed_in": "r²SCAN+rVV10", "starting_structure": "a measured one from the Crystallography Open Database"}, "ground_state": {"method": "r²SCAN+rVV10", "program": "dft", "energy_above_hull_meV_per_atom": 269, "band_gap_eV": 1.72, "magnetic_order": "none"}, "notes_on_the_results": {"notes": ["Under pressure the cell's shape doesn't follow smoothly, so the numbers that follow may be far off, and don't count as results. With 2% less and more volume (steps of 0.02 in ln V), and the shape and atoms relaxed, the pressure changes by +0.26 and −0.22 GPa, which is a bulk modulus of 11.8 GPa. Each 1% of volume changes a by 0.16%, b by 0.61% and c by 0.24%, and the angles too. The r²SCAN+rVV10 gap changes by −41 meV when squeezed and by +40 meV when stretched, so dE/d ln V is 2.02 eV and dE/dP is −170.8 meV per GPa. The least direct gap changes by −41 meV when squeezed and by +40 meV when stretched, so its dE/d ln V is 2.03 eV and its dE/dP is −172.3 meV per GPa.", "The remaining notes are on the crystal's structure and ground state.", "In our tests on crystals of molecules, so narrow a gap in r²SCAN+rVV10 was typically 25 to 40% narrower than HSE06's, which may itself be too narrow."]}, "run_times": {"this_property": ["r²SCAN+rVV10 relaxation in a fixed cell, 9 runs (34 atoms, 100 k-points): from 19 s (1 step) to 81 s (8 steps) on 16 vCPUs (Intel Xeon), summing to 6.3 min.", "r²SCAN+rVV10 single point with band energies, 3 runs (34 atoms, 30 k-points, bands at 50 k-points): 11 to 20 s each on 16 vCPUs (Intel Xeon), summing to 51 s.", "Together these used 1.9 vCPU-hours."]}}